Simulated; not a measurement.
{"material": "amorphous C₇₈H₂₂ at 1.854 g/cm³", "nominal_atomic_percent": {"C": 78.0, "H": 22.0}, "how_its_cells_were_made": "Learned potentials (NEPs) cooled 6 melts of about 118 atoms (starting temperature 4000 K) at 140 K/ps, at the stated density. Of several coolings of each, the amorphous one of lowest energy was annealed by the learned potential PET-MAD. The amorphous ones were 4 from NEP89. VASP, in r²SCAN+rVV10 without spin, then relaxed each glass's atoms at 0 K. Springs hindered gas molecules from forming while it was hot. The density is an input. So fast a quench leaves far more dangling bonds than a real film has, and the composition may really crystallise or unmix.", "cells": 4, "density": {"method": "It's an input.", "g_per_cm3": 1.85}, "pressure": {"method": "The static pressure at that density, in r²SCAN+rVV10 by our DFT code.", "known_error": "It was within 1.5 GPa of VASP's in 19 films. It depends on the quench, and isn't a prediction of a deposited film's stress.", "gpa": 1.0}, "thermal_conductivity": {"method": "Calculated by the harmonic theory of Allen and Feldman, in r²SCAN+rVV10 without spin, by our plane-wave PAW DFT code. That relaxed each cell's atoms again at its volume, to 0.003 eV/Å, and found its force constants by perturbation theory, at 500 eV and the k-point (¼, ¼, ¼). They were interpolated to 4×4×4 wavevectors. The long-ranged forces of the Born charges are left out in every cell, where the filled and empty levels at that k-point, which may be a defect's, lie within 0.5 eV, and the levels there are smeared by 0.05 eV. A mode's diffusivity sums its couplings to the others by the heat flux, and we gave that sum's delta function a Gaussian's standard deviation of 2.6 meV, which is four spacings of the lower half of the modes. The modes have Bose–Einstein statistics, and the structure is frozen at every temperature. Anharmonicity, the long free paths of sound waves, any electrons' heat and a film's interfaces are left out.", "known_error": "It failed its check, and can read far too low. For 17 films of silicon nitride, silicon and carbon at room temperature, it gave a median 0.7 of the measured value, and 0.4 to 1.0 for eight in ten. It told them apart no better than one constant does. Hydrogenated silicon came out at a third of the measured value, and a bulk diamond-like carbon at under a tenth. Three carbon films read 0.8 to 1.5 at room temperature, and 0.4 to 0.9 at 100 K.", "numerical_tests": "In tests on ten networks' cells, more k-points moved the value at 300 K by 1% or less, and the Born charges' forces by up to 3%. Twice the atoms raised silicon's by 11%. VASP's force constants, with our own sum, agreed within about 1% in one cell.", "cautions": ["Some of these results are doubtful; see the notes after them."], "at_300_k_w_per_m_k": 1.17, "its_standard_error_over_the_cells": 0.03, "by_cell_at_300_k_w_per_m_k": {"1": 1.17, "2": 1.19, "3": 1.23, "4": 1.11}, "thermal_diffusivity_at_300_k_mm2_per_s": 0.726, "by_temperature_w_per_m_k": {"100 K": 0.354, "150 K": 0.589, "200 K": 0.811, "250 K": 1.01, "300 K": 1.17, "400 K": 1.43, "500 K": 1.6, "600 K": 1.72}, "notes_on_the_results": {"cautions": ["In cell 2, halving or doubling the Gaussian changes the value at 100 K by 13%."]}}, "minimum_thermal_conductivity": {"method": "Cahill and Pohl's formula, for comparison, with the speeds of sound from Voigt's averages of VASP's r²SCAN+rVV10 elastic constants. For those a learned potential proposed how the ions follow a strain.", "known_error": "For 17 films, the value at 300 K was a median 0.75 of the measured one, and 0.55 to 1.5 for eight in ten. It told them apart no better than one constant does.", "longitudinal_and_transverse_speeds_km_per_s": [9.45, 5.51], "at_300_k_w_per_m_k": 1.7, "at_high_temperature_w_per_m_k": 2.7}, "thermodynamics": {"method": "Our harmonic sums over the same r²SCAN+rVV10 modes of our DFT code, at constant volume.", "known_error": "They weren't checked against measurements. They leave out anharmonicity, expansion, the glass transition and the configurational entropy.", "heat_capacity_j_per_g_k": {"100 K": 0.184, "150 K": 0.343, "200 K": 0.518, "250 K": 0.697, "300 K": 0.873, "400 K": 1.19, "500 K": 1.45, "600 K": 1.65}, "vibrational_entropy_at_300_k_j_per_k_and_mole_of_atoms": 5.78, "zero_point_energy_mev_per_atom": 195.0}, "vibrations": {"method": "Our sums over the same harmonic r²SCAN+rVV10 modes and Allen–Feldman diffusivities of our DFT code, with the cells pooled. A participation ratio is 1 where all atoms share a mode's energy equally.", "known_error": "They weren't checked against measurements. In four cells of various glasses, VASP's wavenumbers agreed within about 5 cm⁻¹ (root mean square). So small a cell describes the lowest band poorly, and overstates a localised mode's participation ratio.", "columns": ["per cent of the modes", "their mean diffusivity in mm²/s", "per cent of the conductivity at 300 K", "their mean participation ratio at Γ"], "by_wavenumber_per_cm": {"0 to 200": [5.1, 1.145, 23.3, 0.34], "200 to 400": [10.1, 0.878, 30.6, 0.41], "400 to 600": [12.3, 0.72, 22.9, 0.44], "600 to 800": [14.6, 0.576, 14.7, 0.42], "800 to 1000": [11.8, 0.43, 5.5, 0.28], "1000 to 1200": [10.6, 0.306, 2.0, 0.29], "1200 to 1400": [14.5, 0.159, 0.8, 0.24], "1400 to 1600": [11.5, 0.082, 0.2, 0.16], "1600 to 1800": [2.0, 0.02, 0.0, 0.05], "1800 to 2000": [0.1, 0.0, 0.0, 0.03], "2000 to 2200": [0.1, 0.0, 0.0, 0.02], "2600 to 2800": [0.1, 0.0, 0.0, 0.01], "2800 to 3000": [1.0, 0.0, 0.0, 0.01], "3000 to 3200": [4.9, 0.001, 0.0, 0.01], "3200 to 3400": [1.3, 0.001, 0.0, 0.01], "3400 to 3600": [0.1, 0.0, 0.0, 0.01]}}, "notes_on_the_results": {"remarks": ["2 of the 6 melts ended with crystallites or stacked layers, and are left out."]}, "run_times": ["r²SCAN+rVV10 relaxation, perturbation theory and Allen–Feldman sums in our DFT code, 4 runs (118 to 119 atoms): 486 to 568 s each on 16 vCPUs (AMD EPYC)."]}